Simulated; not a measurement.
{"formula": "Na3Sr2SbO6", "space_group": "C2/m", "property": "relaxed structure and formation energy", "method": {"name": "r²SCAN", "program": "dft", "known_error": "On oxides and halides in our tests, it missed measured formation enthalpies by 0.07 eV per atom and volumes by 1% on average. Its competing phases and elements may have used any of our builds. Put on one zero, their energies agreed within 0.13 meV per atom in nine of ten, but about one magnetic run in fifty ended in another state."}, "notes": ["A learned potential took the relaxation's first steps, and DFT finished it. No distortion of lower symmetry was looked for, except any that an order of spins or orbitals brings, so the crystal may be unstable against one.", "The values with spin–orbit coupling rest on a further run, with no atom moved. All the others leave it out.", "The hull is built from a list of measured and predicted phases of these elements, in the same method. Most of those were relaxed by a learned potential and then loosely by DFT, which in a few left the potential's cell as it was.", "A label such as Na1 counts that element's sites, in the structure's order.", "The formation energy is relative to bcc Na, fcc Sr (ferromagnetic in r²SCAN, unlike the real metal; the moments lower that metal by about 8 meV per Sr atom), rhombohedral Sb and O₂ molecules.", "Our list of phases has no other structure of this formula, so none was compared.", "The gap in r²SCAN is typically 20 to 30% too narrow, by our tests."], "structure": {"cell": {"a": 5.994, "b": 10.556, "c": 5.835, "beta": 109.57}, "sites": [["Na", "2a", 0, 0, 0], ["Na", "4g", 0, 0.3565, 0], ["Sr", "4h", 0, 0.1686, 0.5], ["Sb", "2d", 0, 0.5, 0.5], ["O", "4i", 0.2857, 0, 0.7045], ["O", "8j", 0.2063, 0.3633, 0.7168]], "relaxed_in": "r²SCAN", "before_relaxation": {"source": "a calculated one, made by putting other elements into a structure from the Materials Project or the Crystallography Open Database and relaxing it with the learned potential PET-OMat", "space_group": "C2/m", "cell": {"a": 6.047, "b": 10.679, "c": 5.936, "beta": 109.58}, "sites": [["Na", "2a", 0, 0, 0], ["Na", "4g", 0, 0.3574, 0], ["Sr", "4h", 0, 0.1684, 0.5], ["Sb", "2d", 0, 0.5, 0.5], ["O", "4i", 0.2846, 0, 0.7039], ["O", "8j", 0.2067, 0.3628, 0.7157]]}}, "values": {"formation_energy_eV_per_atom": -2.202, "energy_above_hull_meV_per_atom": 15, "cohesive_energy_eV_per_atom": 4.4, "band_gap_eV": 3.01, "gap_is_direct": false, "least_direct_gap_eV": 3.03, "density_g_per_cm3": 4.41, "volume_Å3_per_atom": 14.49, "magnetic_order": "none", "formation_energy_with_spin_orbit_eV_per_atom": -2.198, "band_gap_with_spin_orbit_eV": 3.01, "least_direct_gap_with_spin_orbit_eV": 3.03, "dimensions_of_bonding": 3, "is_polar": false, "nearest_neighbours_Å": {"Sb–O": 2.02, "Na–O": 2.33, "Sr–O": 2.48}, "neighbours": {"Na1": "6 O (4 at 2.44 and 2 at 2.81 Å) [NaO₆ octahedron, uneven bonds, angles 72 to 108°]", "Na2": "6 O (2 at 2.33, 2 at 2.37 and 2 at 3.04 Å) and 1 Na at 3.03 Å [NaO₆ octahedron, uneven bonds, angles 76 to 102°]", "Sr": "6 O (2 at 2.48 and 4 at 2.51 Å)", "Sb": "6 O (2 at 2.02 and 4 at 2.04 Å) [SbO₆ octahedron]", "O1": "1 Sb at 2.02 Å, 3 Na (2 at 2.33 and 1 at 2.81 Å) and 2 Sr at 2.48 Å", "O2": "1 Sb at 2.04 Å, 3 Na (1 at 2.37, 1 at 2.44 and 1 at 3.04 Å) and 2 Sr at 2.51 Å"}, "shortest_distances_of_other_pairs_Å": {"Na–Sb": 3.29, "Na–Sr": 3.42, "Sr–Sr": 3.45, "Sr–Sb": 3.49}, "lowest_mixture_of_other_formulas": [{"formula": "Na5SbO5", "space_group": "C2/c", "share_of_atoms": 0.458, "formation_energy_eV_per_atom": -1.71, "structure_is_by_analogy": true}, {"formula": "NaSr3SbO6", "space_group": "R-3c", "share_of_atoms": 0.458, "formation_energy_eV_per_atom": -2.586, "structure_is_from": "the Materials Project"}, {"formula": "SrO", "space_group": "Fm-3m", "share_of_atoms": 0.083, "formation_energy_eV_per_atom": -2.976, "structure_is_from": "the Materials Project"}], "energy_above_that_mixture_meV_per_atom": 15}, "notes_on_the_results": {"notes": ["Through its 6 O, each Na shares edges with 6 Na, 4 Sr and 2 Sb, and corners with 4 Sr and 2 Sb. Through its 6 O, Sr shares edges with 6 Na, 3 Sr and 3 Sb, and corners with 6 Na. Through its 6 O, Sb shares edges with 6 Na and 6 Sr, and corners with 6 Na.", "The relaxed crystal is itself among the listed phases, one from Alexandria.", "No moments survive from a start with parallel spins.", "The band gap is indirect, from the zone-boundary point k = (0, 1, 0.5) to Γ. The least direct gap lies at Γ. Here k is in the reciprocal axes of the conventional cell."]}, "run_times": {"relaxation_and_ground_state": ["The learned potential PET-MAD, first guess at the structure, which DFT may not use (12 atoms): 10 s on 4 vCPUs (AMD EPYC).", "r²SCAN single point, 3 runs (12 atoms): from 9 s (60 k-points, spin-polarised) to 24 s (240 k-points) on 4 vCPUs, summing to 44 s.", "r²SCAN relaxation (12 atoms, 60 k-points, 5 steps): 9 s on 4 vCPUs (AMD EPYC).", "r²SCAN single point with band energies, 2 runs (12 atoms, 60 k-points): 10 s (bands at 10 k-points) and 20 s (bands at 95 k-points) on 4 vCPUs (Intel Xeon).", "r²SCAN+SOC single point with band energies (12 atoms, 36 k-points, bands at 10 k-points): 22 s on 4 vCPUs (Intel Xeon 6975P-C).", "Together these used 7.7 vCPU-minutes."]}}